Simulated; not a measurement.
{"subject": "A step of wet etching: the Si–H bond of SiH₃–H, attacked in water by OH⁻ with N(CH₃)₄⁺, with 3 further water molecules", "context": "The molecule can be a dissolved product of etching. The etchant is met in concentrated TMAH. Clusters and etchants are crossed systematically, so this needn't be a workable etch, and one step's rate isn't a film's etch rate.", "cluster_smiles": "[SiH3:1][H:2]", "etchant_smiles": "[OH-:3].C[N+](C)(C)C", "numbered_atoms": "1 is the centre, 2 leaves it, and 3 or an atom like it attacks. Protons on N, O, S and halogens are free to move, so the names are of the starting forms.", "total_charge": 0, "method": {"search": "A learned potential (OrbMol-v2), with a correction for the solvent that we fitted to DFT, searched at random for the complexes, intermediates and saddles, with protons passing directly or by way of the other molecules. It kept only paths on which the named etchant breaks the named bond, though a water may bind the centre too, and which leave the cluster's other bonds whole. So an attack by another of the molecules, on another bond or on a capping group may be faster. Most of that search ran on a quicker network that we taught to copy the potential, which then refined the lowest. All structures are closed shells, so no path by way of radicals, or of the solid's own electrons and holes, was searched.", "structures_and_vibrations": "B3LYP-D4 in PySCF, in a C-PCM continuum of water with SMD's radii (but at least 2 Å for metals), then converged the lowest candidates, followed each saddle downhill to both its ends by relaxations in short steps, and gave the vibrations, by differences of its forces. Its basis is def2-SVP on H to F, and def2-TZVP on heavier atoms without the main groups' f functions, with diffuse functions on N, chalcogens and halogens. Every structure, vibration and energy here is from DFT or beyond. ", "energies": "Final energies are single points by PySCF, in the def2-TZVPD basis with density fitting, in SMD's continuum of water at 25 °C, with SMD18's radii for Br and I and at least 2 Å for each metal. Elements past Kr have def2's scalar-relativistic core potentials, and there is no other relativity, no spin–orbit coupling and no counterpoise correction. The second continuum is C-PCM, with 1.2 times the van der Waals radii (1.32 Å for H, and at least 2.4 Å for metals) and no surface tensions. The values in a vacuum are on the same structures. There most ions with two or more negative charges don't bind their last electrons, which only the basis holds in. CCSD(T) is a composite estimate of its basis limit in a vacuum, with ωB97M-V's solvation energy added: Hartree–Fock in quadruple zeta, MP2's correlation extrapolated from triple and quadruple zeta (both by PySCF), and Psi4's DLPNO-CCSD(T) less its local MP2 in triple zeta, with its normal cut-offs, but for a tight one on pairs and looser ones on triples. The bases are jun-cc-pV(n+d)Z for H, B to F and Al to Cl, cc-pwCVnZ for the d block, and aug-cc-pwCVnZ less its highest diffuse shell for the heavier p block, with core potentials from Cu on. The d block's outer cores and the heavier p block's d shells are correlated, and other cores are frozen. On 14 small reactions of ours, the local approximation was 0.014 eV (0.6% of their mean size) from canonical CCSD(T) on average, and at most 0.04 eV (3%), and bound every complex a little too weakly.", "charges_and_bond_orders": "Charges, Wiberg's bond orders (both in intrinsic atomic orbitals) and frontier levels are ωB97M-V's in SMD. Atoms are numbered by their lines in that point's own structure, and angles are in degrees.", "free_energies": "A free energy adds to each method's energy the zero-point and thermal terms of a rigid rotor and harmonic oscillator, with Grimme's free-rotor entropy for soft modes, at 1 mol/L. Each state is the lowest arrangement that was found for it, with no symmetry number or entropy of conformers, so values are for one bond. Changes of conformer and of hydrogen bonds, the moves of protons away from an intermediate's centre or within the reactants' and products' complexes, and a metal's uptake of water are all taken to be fast.", "barriers_and_rates": "The barrier is the largest rise in free energy along the path, from the separate reactants, their complex, or any intermediate that is reached before that rise's top. B3LYP-D4, with estimated thermal terms, judges which minima off the path are so reached. But where such a minimum seemed deep enough to raise the barrier, and its way in lay within about 30 kJ/mol of that top, ωB97M-V at 25 °C settles it for all methods. Every method's barrier is along the path that is lowest by ωB97M-V, which needn't be its own lowest. Rates are Eyring's, with no tunnelling or recrossing. The continuum is that of pure water at 25 °C at every temperature, which is a rough stand-in for a hot or concentrated bath, and its own entropy is counted in the energy. Bringing molecules together costs a gas's entropy here, so a barrier from the separate reactants probably grows too fast with temperature, by roughly 15 kJ/mol in 100 K, and these rates give no reliable activation energy."}, "known_errors": "These calculations missed their check against measurements, in every method. On 31 measured rates of molecules in water, ωB97M-V's barriers are 13 kJ/mol (17%) off on average, which is over a hundredfold in rate. It orders 49 of 53 clearly different pairs of molecules' rates rightly, but its differences are about as far off as the measured ones are large. Against 19 etch rates of Si, Ge and their compounds, each taken as one site's barrier, it's 27 kJ/mol (30%) off, and orders only 16 of 21 clear pairs rightly, so it doesn't predict selectivities. Its 22 activation energies are 30 kJ/mol (51%) too low on average. No molecule tested an oxidation, fluoride's attack on Si, or any bond of Si or Ge but Si–O, and nothing tested HfO₂, ZrO₂, a low-k film or any III–V compound but AlN. For Si–Si and Si–H bonds, ωB97M-V's barriers are 4 kJ/mol (5%) off on average against five etch rates of silicon, in baths with no oxidant. Water's own path also runs in such a bath, so a barrier above water's doesn't mean that this etchant slows the step. In our own tests, three new searches in place of the one, with an earlier and less thorough way of following them up, moved 102 barriers by 4 kJ/mol (6%) on average, 13 of them by over 10, and by at most 26. Converging and vibrating the structures again in a triple-zeta basis on every atom moved 21 smaller cases' barriers by 1.2 kJ/mol (1.4%) on average, and by at most 4. The forces leave out the grid's response. Adding it, on a finer grid, moved 34 structures' free energies by 0.3 kJ/mol on average (0.4% of a typical barrier), and by at most 3.", "separate_reactants": {"about": "The zero of every level is the cluster alone at 1 mol/L, and the etchant together with its waters at 1 mol/L, each in the continuum. That leaves out the coming together of C₄H₁₂N⁺ and OH⁻ from a dilute bath, whose free energy is +6 kJ/mol by ωB97M-V at 1 mol/L, from three waters round each.", "cluster": {"centre": "Si1", "centre's_charge": 0.59, "centre's_neighbours": [{"atoms": "Si1–H2", "group": "H, which leaves", "length_ang": 1.484, "bond_order": 0.97, "charge": -0.15}, {"atoms": "Si1–H3", "group": "H", "length_ang": 1.484, "bond_order": 0.97, "charge": -0.15, "angle_from_the_leaving_atom": 109}, {"atoms": "Si1–H4", "group": "H", "length_ang": 1.484, "bond_order": 0.97, "charge": -0.15, "angle_from_the_leaving_atom": 109}, {"atoms": "Si1–H5", "group": "H", "length_ang": 1.484, "bond_order": 0.97, "charge": -0.15, "angle_from_the_leaving_atom": 109}], "highest_filled_eV": -12.002, "lowest_empty_eV": 1.336}, "etchant_with_its_waters": {"molecules": "C₄H₁₂N⁺ + OH⁻ + 3 H₂O", "highest_filled_eV": -9.823}}, "mechanism": "associative: the centre takes a new group, and the bond breaks afterwards", "lowest_path_found": [{"point": "the reactants' complex", "molecules": "C₄H₁₂N⁺ + SiH₄ + OH⁻ + 3 H₂O", "free_energy_at_25_C_kJ_per_mol": {"ωB97M-V": 20.9, "PBE0-D3(BJ)": 19.5, "r²SCAN-D4": 22.0, "LC-ωPBE-D3(BJ)": 20.6, "ωB97M-V in C-PCM": 26.2}, "energy_without_thermal_terms_by_ωB97M-V_kJ_per_mol": -13.6, "centre": "Si1", "centre's_charge": 0.58, "centre's_neighbours": [{"atoms": "Si1–H2", "group": "H, which leaves", "length_ang": 1.483, "bond_order": 0.96, "charge": -0.15}, {"atoms": "Si1–H12", "group": "H", "length_ang": 1.483, "bond_order": 0.97, "charge": -0.14, "angle_from_the_leaving_atom": 109}, {"atoms": "Si1–H13", "group": "H", "length_ang": 1.484, "bond_order": 0.96, "charge": -0.15, "angle_from_the_leaving_atom": 109}, {"atoms": "Si1–H14", "group": "H", "length_ang": 1.484, "bond_order": 0.97, "charge": -0.13, "angle_from_the_leaving_atom": 110}]}, {"point": "saddle 1", "what": "Between the two ends of its descents, Si1–O3 forms.", "unstable_mode_per_cm": "76i", "that_mode_mostly_changes": ["Si1–O3"], "free_energy_at_25_C_kJ_per_mol": {"ωB97M-V": 44.2, "PBE0-D3(BJ)": 46.7, "r²SCAN-D4": 42.3, "LC-ωPBE-D3(BJ)": 49.5, "ωB97M-V in C-PCM": 33.4}, "energy_without_thermal_terms_by_ωB97M-V_kJ_per_mol": -4.7, "centre": "Si1", "centre's_charge": 0.59, "centre's_neighbours": [{"atoms": "Si1–H2", "group": "H, which leaves", "length_ang": 1.481, "bond_order": 0.95, "charge": -0.16}, {"atoms": "Si1–O3", "group": "OH", "length_ang": 2.527, "bond_order": 0.13, "charge": -0.92, "hydrogen_bonds_accepted": 2, "angle_from_the_leaving_atom": 78}, {"atoms": "Si1–H12", "group": "H", "length_ang": 1.479, "bond_order": 0.95, "charge": -0.16, "angle_from_the_leaving_atom": 116}, {"atoms": "Si1–H13", "group": "H", "length_ang": 1.481, "bond_order": 0.95, "charge": -0.16, "angle_from_the_leaving_atom": 115}, {"atoms": "Si1–H14", "group": "H", "length_ang": 1.512, "bond_order": 0.88, "charge": -0.21, "angle_from_the_leaving_atom": 103}]}, {"point": "intermediate 1", "what": "an adduct", "molecules": "C₄H₁₂N⁺ + SiH₅O⁻ + 3 H₂O", "free_energy_at_25_C_kJ_per_mol": {"ωB97M-V": 33.2, "PBE0-D3(BJ)": 35.4, "r²SCAN-D4": 33.3, "LC-ωPBE-D3(BJ)": 39.1, "ωB97M-V in C-PCM": 23.0}, "energy_without_thermal_terms_by_ωB97M-V_kJ_per_mol": -24.2, "centre": "Si1", "centre's_charge": 0.66, "centre's_neighbours": [{"atoms": "Si1–H2", "group": "H, which leaves", "length_ang": 1.5, "bond_order": 0.9, "charge": -0.21}, {"atoms": "Si1–O3", "group": "OH", "length_ang": 1.927, "bond_order": 0.34, "charge": -0.88, "hydrogen_bonds_accepted": 2, "angle_from_the_leaving_atom": 89}, {"atoms": "Si1–H12", "group": "H", "length_ang": 1.499, "bond_order": 0.9, "charge": -0.21, "angle_from_the_leaving_atom": 121}, {"atoms": "Si1–H13", "group": "H", "length_ang": 1.5, "bond_order": 0.9, "charge": -0.21, "angle_from_the_leaving_atom": 118}, {"atoms": "Si1–H14", "group": "H", "length_ang": 1.573, "bond_order": 0.8, "charge": -0.3, "angle_from_the_leaving_atom": 93}]}, {"point": "held point 1", "what": "No lower saddle was found for this part, in which Si1–H2 breaks. In its place this is the structure relaxed with Si1–H2 held apart, from which DFT falls to the bonded side when it's let go.", "force_left_on_that_bond_eV_per_ang": 0.06, "free_energy_at_25_C_kJ_per_mol": {"ωB97M-V": 45.1, "PBE0-D3(BJ)": 45.5, "r²SCAN-D4": 46.9, "LC-ωPBE-D3(BJ)": 48.9, "ωB97M-V in C-PCM": 48.4}, "energy_without_thermal_terms_by_ωB97M-V_kJ_per_mol": 20.0, "centre": "Si1", "centre's_charge": 0.99, "centre's_neighbours": [{"atoms": "Si1–H2", "group": "H, which leaves", "length_ang": 3.018, "bond_order": 0.08, "charge": -0.5}, {"atoms": "Si1–O3", "group": "OH", "length_ang": 1.672, "bond_order": 0.71, "charge": -0.93, "hydrogen_bonds_accepted": 0, "angle_from_the_leaving_atom": 176}, {"atoms": "Si1–H12", "group": "H", "length_ang": 1.481, "bond_order": 0.9, "charge": -0.19, "angle_from_the_leaving_atom": 71}, {"atoms": "Si1–H13", "group": "H", "length_ang": 1.482, "bond_order": 0.91, "charge": -0.18, "angle_from_the_leaving_atom": 73}, {"atoms": "Si1–H14", "group": "H", "length_ang": 1.477, "bond_order": 0.93, "charge": -0.17, "angle_from_the_leaving_atom": 72}], "other_imaginary_modes_counted_as_real_per_cm": ["46i", "6i"]}, {"point": "intermediate 2", "what": "an intermediate with the bond broken and a new group on the centre", "molecules": "C₄H₁₂N⁺ + SiH₄O + H⁻ + 3 H₂O", "free_energy_at_25_C_kJ_per_mol": {"ωB97M-V": 35.1, "PBE0-D3(BJ)": 31.3, "r²SCAN-D4": 27.4, "LC-ωPBE-D3(BJ)": 40.1, "ωB97M-V in C-PCM": 31.5}, "energy_without_thermal_terms_by_ωB97M-V_kJ_per_mol": -4.1, "centre": "Si1", "centre's_charge": 1.01, "centre's_neighbours": [{"atoms": "Si1–H2", "group": "H, which leaves", "length_ang": 3.468, "bond_order": 0, "charge": -0.49}, {"atoms": "Si1–O3", "group": "OH", "length_ang": 1.644, "bond_order": 0.79, "charge": -0.94, "hydrogen_bonds_accepted": 1, "angle_from_the_leaving_atom": 35}, {"atoms": "Si1–H12", "group": "H", "length_ang": 1.488, "bond_order": 0.91, "charge": -0.19, "angle_from_the_leaving_atom": 79}, {"atoms": "Si1–H13", "group": "H", "length_ang": 1.485, "bond_order": 0.92, "charge": -0.18, "angle_from_the_leaving_atom": 136}, {"atoms": "Si1–H14", "group": "H", "length_ang": 1.488, "bond_order": 0.89, "charge": -0.2, "angle_from_the_leaving_atom": 110}], "imaginary_modes_counted_as_real_per_cm": ["30i"]}, {"point": "saddle 2", "what": "Between the two ends of its descents, H15 moves from O3 to H2.", "unstable_mode_per_cm": "624i", "that_mode_mostly_changes": ["H2–H15", "O3–H15"], "free_energy_at_25_C_kJ_per_mol": {"ωB97M-V": 30.8, "PBE0-D3(BJ)": 26.5, "r²SCAN-D4": 20.6, "LC-ωPBE-D3(BJ)": 36.1, "ωB97M-V in C-PCM": 25.5}, "energy_without_thermal_terms_by_ωB97M-V_kJ_per_mol": -0.5, "note": "By ωB97M-V, with the thermal terms, it lies under a neighbouring minimum, and so is no barrier from that side.", "centre": "Si1", "centre's_charge": 1.01, "centre's_neighbours": [{"atoms": "Si1–H2", "group": "H, which leaves", "length_ang": 3.424, "bond_order": 0, "charge": -0.45}, {"atoms": "Si1–O3", "group": "OH", "length_ang": 1.637, "bond_order": 0.81, "charge": -0.96, "hydrogen_bonds_accepted": 1, "angle_from_the_leaving_atom": 34}, {"atoms": "Si1–H12", "group": "H", "length_ang": 1.49, "bond_order": 0.9, "charge": -0.2, "angle_from_the_leaving_atom": 78}, {"atoms": "Si1–H13", "group": "H", "length_ang": 1.488, "bond_order": 0.91, "charge": -0.18, "angle_from_the_leaving_atom": 133}, {"atoms": "Si1–H14", "group": "H", "length_ang": 1.489, "bond_order": 0.89, "charge": -0.2, "angle_from_the_leaving_atom": 115}], "other_changing_bonds": [{"atoms": "H2–H15", "length_ang": 1.142, "bond_order": 0.36}, {"atoms": "O3–H15", "length_ang": 1.123, "bond_order": 0.51}], "other_imaginary_modes_counted_as_real_per_cm": ["22i"]}, {"point": "the products' complex", "molecules": "C₄H₁₂N⁺ + SiH₃O⁻ + H₂ + 3 H₂O", "free_energy_at_25_C_kJ_per_mol": {"ωB97M-V": -63.6, "PBE0-D3(BJ)": -56.2, "r²SCAN-D4": -66.7, "LC-ωPBE-D3(BJ)": -56.5, "ωB97M-V in C-PCM": -75.5}, "energy_without_thermal_terms_by_ωB97M-V_kJ_per_mol": -95.0, "centre": "Si1", "centre's_charge": 1.0, "centre's_neighbours": [{"atoms": "Si1–H2", "group": "H₂, which leaves", "length_ang": 5.844, "bond_order": 0, "charge": -0.0}, {"atoms": "Si1–O3", "group": "O", "length_ang": 1.604, "bond_order": 0.93, "charge": -1.08, "hydrogen_bonds_accepted": 2}, {"atoms": "Si1–H12", "group": "H", "length_ang": 1.499, "bond_order": 0.88, "charge": -0.22}, {"atoms": "Si1–H13", "group": "H", "length_ang": 1.499, "bond_order": 0.88, "charge": -0.22}, {"atoms": "Si1–H14", "group": "H", "length_ang": 1.5, "bond_order": 0.88, "charge": -0.22}], "imaginary_modes_counted_as_real_per_cm": ["11i"]}], "barrier": {"at_25_C_kJ_per_mol": {"ωB97M-V": 45.1, "PBE0-D3(BJ)": 46.7, "r²SCAN-D4": 46.9, "LC-ωPBE-D3(BJ)": 49.5, "ωB97M-V in C-PCM": 48.4}, "range_over_the_methods_kJ_per_mol": 4.4, "that_range_as_percent_of_ωB97M-V's_barrier": 10, "by_ωB97M-V_it_runs": "from the separate reactants to held point 1", "its_parts_by_ωB97M-V_kJ_per_mol": {"energy_in_a_vacuum": 60.7, "the_continuum": -40.7, "zero_point_energy": -5.4, "thermal_enthalpy": 3.8, "minus_T_times_entropy": 26.8}, "the_same_rise_by_the_structures'_B3LYP-D4_kJ_per_mol": 67.2}, "rates": [{"celsius": 25, "barrier_by_ωB97M-V_kJ_per_mol": 45.1, "log10_of_the_rate_per_second_with_1_mol_per_L_of_etchant_with_its_parts_together": {"ωB97M-V": 4.9, "PBE0-D3(BJ)": 4.6, "r²SCAN-D4": 4.6, "LC-ωPBE-D3(BJ)": 4.1, "ωB97M-V in C-PCM": 4.3}}, {"celsius": 80, "barrier_by_ωB97M-V_kJ_per_mol": 52.3, "log10_of_the_rate_per_second_with_1_mol_per_L_of_etchant_with_its_parts_together": {"ωB97M-V": 5.1, "PBE0-D3(BJ)": 4.8, "r²SCAN-D4": 5.1, "LC-ωPBE-D3(BJ)": 4.3, "ωB97M-V in C-PCM": 4.8}}], "net_reaction": {"about": "That bond's reaction with the neutral reagent, between separate molecules in the continuum with no explicit water, each at 1 mol/L but for water, which is pure. Against eight measured equilibria, ωB97M-V's net reactions are 28 kJ/mol (109%) too favourable for the four in which HF replaces a borate's OH, and 6 (47%) off on average for the rest.", "smiles": "O + [SiH4] >> O[SiH3] + [H][H]", "free_energy_at_25_C_kJ_per_mol": {"ωB97M-V": -55.1, "PBE0-D3(BJ)": -47.9, "r²SCAN-D4": -58.9, "LC-ωPBE-D3(BJ)": -51.0, "CCSD(T)": -54.7, "ωB97M-V in C-PCM": -62.5}, "energy_without_thermal_terms_by_ωB97M-V_kJ_per_mol": -43.2}, "other_saddles_or_held_points": {"about": "These are the structures' own B3LYP-D4 energies, with no thermal terms, above the reactants' complex. None is on the paths above.", "list": [{"between": ["the products' complex", "intermediate 1"], "is_a_saddle": true, "energy_kJ_per_mol": 50.7, "changing_bonds_ang": ["Si–H 2.25"]}]}, "starts_in_the_search": 7796, "doubts": ["Some of these results are doubtful; see the notes after them."], "series": ["Si–H, with H or SiH₃ on the centre, in which what changes is the number of SiH₃ groups on the centre", "Si–H, with H or GeH₃ on the centre, in which what changes is the number of GeH₃ groups on the centre", "Si–H, with H or OH on the centre, in which what changes is the number of OH groups on the centre", "Si–H, with H or F on the centre, in which what changes is the number of F groups on the centre", "Si–H, with H or NH₂ on the centre, in which what changes is the number of NH₂ groups on the centre", "Si–H, with H or CH₃ on the centre, in which what changes is the number of CH₃ groups on the centre", "SiH₃–H with each etchant"], "structures_ang": {"the separate cluster": ["Si 0.000 0.000 0.000", "H 0.096 1.354 0.601", "H 1.251 -0.303 -0.740", "H -0.196 -1.005 1.074", "H -1.151 -0.045 -0.936"], "the reactants' complex": ["Si 0.378 -2.741 2.470", "H -0.936 -2.109 2.205", "O -1.329 -1.590 -2.276", "C -0.103 1.334 1.902", "N 0.476 1.628 0.551", "C -0.556 2.309 -0.297", "C 0.893 0.346 -0.105", "C 1.669 2.523 0.704", "O -2.731 -0.936 -0.170", "O -0.802 0.597 -3.591", "O 1.050 -2.620 -1.957", "H 1.248 -1.787 3.200", "H 1.018 -3.106 1.183", "H 0.185 -3.964 3.288", "H -1.864 -2.190 -2.816", "H -0.398 2.282 2.368", "H 0.660 0.831 2.506", "H -0.975 0.683 1.772", "H -0.860 3.237 0.203", "H -1.412 1.635 -0.409", "H -0.112 2.528 -1.275", "H 1.659 -0.130 0.519", "H 1.296 0.577 -1.097", "H 0.014 -0.300 -0.194", "H 1.346 3.457 1.179", "H 2.083 2.724 -0.292", "H 2.409 2.011 1.330", "H -2.174 -1.203 -0.978", "H -2.130 -1.017 0.585", "H -0.230 0.337 -4.328", "H -1.010 -0.273 -3.102", "H 1.127 -2.834 -1.016", "H 0.112 -2.238 -2.063"], "saddle 1": ["Si -2.034 0.714 3.777", "H -0.881 -0.058 4.296", "O -0.857 0.056 1.639", "C 1.616 -1.603 -3.085", "N 0.970 -1.129 -1.818", "C -0.449 -1.611 -1.769", "C 1.722 -1.672 -0.639", "C 0.991 0.370 -1.776", "O -0.145 3.272 0.265", "O 1.299 1.405 1.805", "O -2.197 1.376 -0.085", "H -1.699 2.000 3.127", "H -3.076 -0.091 3.099", "H -2.732 1.154 5.044", "H -0.811 -0.907 1.560", "H 1.054 -1.198 -3.934", "H 2.651 -1.242 -3.104", "H 1.593 -2.700 -3.098", "H -0.444 -2.707 -1.805", "H -0.903 -1.260 -0.836", "H -0.985 -1.202 -2.633", "H 1.235 -1.316 0.276", "H 1.698 -2.767 -0.686", "H 2.755 -1.309 -0.689", "H 0.516 0.698 -0.846", "H 2.035 0.704 -1.811", "H 0.437 0.750 -2.642", "H -0.920 2.691 0.091", "H 0.434 2.705 0.825", "H 0.461 0.801 1.775", "H 1.394 1.667 2.732", "H -1.704 0.783 0.604", "H -3.027 1.630 0.341"], "intermediate 1": ["Si -1.842 0.309 3.449", "H -0.670 -0.366 4.099", "O -0.898 0.248 1.770", "C 1.536 -1.606 -2.985", "N 0.906 -1.179 -1.694", "C -0.523 -1.632 -1.661", "C 1.652 -1.793 -0.547", "C 0.959 0.316 -1.579", "O -0.013 3.450 -0.085", "O 1.293 1.751 1.746", "O -2.129 1.584 -0.171", "H -1.844 1.792 3.232", "H -2.908 -0.557 2.845", "H -2.617 0.431 4.812", "H -0.693 -0.661 1.501", "H 0.979 -1.148 -3.811", "H 2.578 -1.266 -2.992", "H 1.488 -2.699 -3.051", "H -0.543 -2.725 -1.744", "H -0.968 -1.312 -0.712", "H -1.053 -1.173 -2.504", "H 1.181 -1.470 0.388", "H 1.603 -2.884 -0.645", "H 2.693 -1.451 -0.587", "H 0.498 0.606 -0.630", "H 2.008 0.630 -1.607", "H 0.406 0.749 -2.420", "H -0.812 2.885 -0.182", "H 0.527 2.949 0.566", "H 0.487 1.152 1.794", "H 1.386 2.118 2.637", "H -1.707 1.042 0.563", "H -2.960 1.911 0.205"], "held point 1": ["Si -2.713 -0.943 -0.831", "H -0.087 -2.345 -1.327", "O -4.145 -0.176 -0.437", "C 1.677 2.436 2.024", "N 0.648 1.739 1.185", "C -0.716 2.001 1.748", "C 0.715 2.255 -0.221", "C 0.916 0.264 1.189", "O 1.462 -3.113 0.486", "O 1.444 -0.756 -2.505", "O -0.603 -4.262 -2.836", "H -1.728 0.053 -1.312", "H -2.958 -1.964 -1.877", "H -2.279 -1.562 0.438", "H -4.606 0.315 -1.135", "H 1.464 3.512 2.014", "H 2.666 2.238 1.596", "H 1.616 2.044 3.046", "H -0.895 3.083 1.739", "H -1.456 1.488 1.124", "H -0.749 1.616 2.774", "H 1.718 2.053 -0.617", "H 0.520 3.333 -0.207", "H -0.042 1.733 -0.818", "H 0.168 -0.230 0.561", "H 1.920 0.091 0.785", "H 0.851 -0.100 2.221", "H 2.120 -2.404 0.556", "H 0.844 -2.800 -0.243", "H 0.824 -1.386 -2.024", "H 1.540 -0.008 -1.897", "H 0.244 -4.712 -2.974", "H -0.379 -3.492 -2.226"], "intermediate 2": ["Si 0.226 -2.716 -1.845", "H 1.436 0.534 -1.844", "O 1.567 -1.780 -1.680", "C -2.042 0.179 0.158", "N -1.158 0.681 1.260", "C -0.599 2.019 0.879", "C -0.034 -0.288 1.476", "C -1.955 0.812 2.522", "O -0.562 1.064 -3.288", "O 2.957 1.238 0.033", "O 3.288 -1.537 0.523", "H -0.803 -2.030 -2.673", "H 0.605 -3.991 -2.506", "H -0.385 -3.042 -0.528", "H 1.483 -0.719 -1.762", "H -1.446 0.107 -0.759", "H -2.865 0.891 0.021", "H -2.429 -0.806 0.442", "H -0.024 1.904 -0.047", "H -1.434 2.714 0.729", "H 0.049 2.369 1.691", "H 0.532 -0.376 0.544", "H 0.609 0.098 2.276", "H -0.460 -1.257 1.759", "H -2.771 1.524 2.346", "H -2.358 -0.174 2.783", "H -1.293 1.177 3.315", "H -1.044 0.225 -3.349", "H 0.227 0.845 -2.713", "H 2.385 1.670 0.686", "H 2.336 0.998 -0.719", "H 3.267 -0.556 0.494", "H 2.696 -1.777 -0.222"], "saddle 2": ["Si 0.430 -2.790 -1.608", "H 1.068 0.547 -2.031", "O 1.583 -1.630 -1.680", "C -2.047 -0.186 0.487", "N -1.125 0.594 1.375", "C -0.870 1.941 0.766", "C 0.172 -0.144 1.514", "C -1.753 0.765 2.725", "O -1.199 0.647 -3.168", "O 2.671 1.685 -0.423", "O 3.475 -0.968 0.234", "H -0.844 -2.319 -2.219", "H 0.877 -4.006 -2.341", "H 0.138 -3.192 -0.204", "H 1.304 -0.558 -1.859", "H -1.581 -0.278 -0.501", "H -2.997 0.355 0.409", "H -2.204 -1.176 0.931", "H -0.406 1.794 -0.216", "H -1.829 2.463 0.665", "H -0.196 2.499 1.427", "H 0.609 -0.269 0.519", "H 0.842 0.444 2.152", "H -0.031 -1.121 1.969", "H -2.696 1.312 2.604", "H -1.938 -0.228 3.150", "H -1.061 1.330 3.360", "H -1.594 -0.219 -2.982", "H -0.311 0.602 -2.720", "H 2.035 1.281 -1.078", "H 3.308 2.169 -0.971", "H 3.336 -0.003 0.124", "H 2.833 -1.341 -0.414"], "the products' complex": ["Si -2.586 1.041 -1.835", "H 2.545 -1.755 -1.771", "O -2.107 -0.235 -0.989", "C 1.175 -0.499 1.131", "N 1.287 0.948 0.756", "C 1.386 1.070 -0.735", "C 0.071 1.683 1.236", "C 2.511 1.537 1.389", "O -1.201 -3.334 0.815", "O -0.636 -2.246 -1.721", "O -2.601 -0.971 1.446", "H -1.658 1.372 -2.965", "H -2.682 2.290 -1.012", "H -3.938 0.873 -2.463", "H 2.567 -2.409 -2.161", "H 1.109 -0.571 2.223", "H 2.065 -1.023 0.764", "H 0.273 -0.910 0.667", "H 0.488 0.626 -1.178", "H 1.455 2.134 -0.993", "H 2.282 0.535 -1.069", "H -0.809 1.246 0.753", "H 0.175 2.740 0.964", "H 0.007 1.573 2.325", "H 2.420 1.442 2.477", "H 2.579 2.593 1.101", "H 3.388 0.985 1.029", "H -1.717 -2.562 1.139", "H -0.932 -3.051 -0.088", "H -1.182 -1.423 -1.488", "H 0.282 -1.943 -1.770", "H -2.462 -0.633 0.498", "H -3.554 -1.122 1.526"]}, "notes_on_the_results": {"doubts": ["The highest point of the climb is held point 1, and no saddle, so the barrier is only a rough one."]}, "run_times": ["search by a learned potential (OrbMol-v2) plus a model of solvation (33 atoms): 896 s on 32 vCPUs (AMD EPYC).", "convergence of saddles, with the descents to their ends, by B3LYP-D4 in C-PCM water, in PySCF, 4 runs (33 atoms): 803 to 1,440 s each on 8 vCPUs (AMD EPYC, Intel Xeon).", "relaxation of the lowest candidates by B3LYP-D4 in C-PCM water, in PySCF, 6 runs (28 to 33 atoms): 164 to 1,065 s each on 8 vCPUs (AMD EPYC, Intel Xeon).", "vibrations by B3LYP-D4 in C-PCM water, in PySCF, 8 runs (28 to 33 atoms): 659 to 1,475 s each on 16 vCPUs (AMD EPYC, Intel Xeon).", "def2-TZVPD single points in PySCF, in four functionals in SMD water, and in ωB97M-V also in C-PCM and a vacuum, 13 runs (2 to 33 atoms): 5 to 2,172 s each on 4 vCPUs (AMD EPYC, Intel Xeon).", "search by a learned potential (OrbMol-v2) plus a model of solvation, 4 runs (2 to 6 atoms): 10 to 18 s each on 4 vCPUs (AMD EPYC).", "relaxation of the lowest candidates by B3LYP-D4 in C-PCM water, in PySCF, 4 runs (2 to 6 atoms): 12 to 17 s each on 4 vCPUs (AMD EPYC).", "vibrations by B3LYP-D4 in C-PCM water, in PySCF, 4 runs (2 to 6 atoms): 4 to 21 s each on 4 vCPUs (AMD EPYC).", "search by a learned potential (OrbMol-v2) plus a model of solvation (28 atoms): 2,044 s on 16 vCPUs (AMD EPYC)."]}